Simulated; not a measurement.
{"formula": "Hf3NiPd3As4", "space_group": "Pm", "property": "band gap", "method": {"name": "HSE06, without phonons or spin–orbit coupling, but for the values that name the coupling", "program": "dft", "known_error": "In our tests HSE06 closed several narrow gaps, of up to 0.3 eV, and an optical one of 0.75 eV. A zero can also be false where the real crystal has a lower symmetry."}, "structure": {"cell": {"a": 6.555, "b": 3.865, "c": 7.588, "beta": 89.95}, "sites": [["Hf", "1a", 0, 0, 0], ["Hf", "1a", 0.4948, 0, 0.1273], ["Hf", "1b", 0.575, 0.5, 0.5077], ["Ni", "1b", 0.6666, 0.5, 0.8751], ["Pd", "1a", 0.4121, 0, 0.757], ["Pd", "1a", 0.8849, 0, 0.3851], ["Pd", "1b", 0.1843, 0.5, 0.2586], ["As", "1a", 0.2883, 0, 0.4465], ["As", "1a", 0.8027, 0, 0.7053], ["As", "1b", 0.2776, 0.5, 0.9331], ["As", "1b", 0.779, 0.5, 0.1776]], "relaxed_in": "r²SCAN", "starting_structure": "a calculated one from the Open Quantum Materials Database"}, "values": {"band_gap_eV": 0.0, "band_gap_with_spin_orbit_eV": 0.0}, "ground_state": {"method": "r²SCAN", "program": "dft", "energy_above_hull_meV_per_atom": 13, "band_gap_eV": 0.0, "band_gap_with_spin_orbit_eV": 0.0, "magnetic_order": "none"}, "notes_on_the_results": {"notes": ["The valence and conduction bands overlap, by at least 0.48 eV.", "When HSE06 is made self-consistent with spin–orbit coupling, any gap is still under 0.05 eV."]}, "run_times": {"this_property": ["HSE06 single point with band energies (11 atoms, 72 k-points, bands at 14 k-points): 6.7 min on 16 vCPUs (AMD EPYC).", "HSE06+SOC single point with band energies (11 atoms, 72 k-points, bands at 4 k-points): 19 min on 32 vCPUs (AMD EPYC).", "Together these used 12 vCPU-hours."]}}